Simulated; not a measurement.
{"formula": "HgI2", "space_group": "P4_2/nmc", "property": "lattice thermal conductivity", "of": {"temperature_K": 300}, "method": {"name": "the phonons' Boltzmann equation with three-phonon, four-phonon and isotope scattering, and wave-like tunnelling between branches, on forces from r²SCAN+rVV10", "program": "The DFT code, phono3py 4.13 and FourPhonon 1.3, with our own scripts for the force constants", "known_error": "In our tests near 300 K, some in PBEsol, crystals that were too anharmonic for this method or had imaginary modes came out at 0.3 to 4 times the measured value."}, "notes": ["Wavevectors q are in the reciprocal axes of the conventional cell.", "The values leave out spin–orbit coupling.", "The remaining notes are on the crystal's structure and ground state.", "The gap of a halide in r²SCAN+rVV10 is typically 25 to 35% too narrow, by our tests.", "With spin–orbit coupling a gap in r²SCAN+rVV10 is usually too narrow, so it needn't be nearer the real one than the gap without."], "caution": "Some of these results are doubtful; see the notes after them.", "values": {"conductivity_W_per_m_K": null}, "structure": {"origin_choice": 2, "cell": {"a": 4.4, "c": 12.466}, "sites": [["Hg", "2a", 0.75, 0.25, 0.75], ["I", "4d", 0.25, 0.25, 0.1085]], "relaxed_in": "r²SCAN+rVV10", "starting_structure": "a measured one from the Crystallography Open Database"}, "ground_state": {"method": "r²SCAN+rVV10", "program": "dft", "energy_above_hull_meV_per_atom": 0, "magnetic_order": "none"}, "notes_on_the_results": {"notes": ["The conductivity isn't settled, since at 300 K the calculated widths of its phonons are on average 14.6% of their frequencies, and we trust this perturbation theory only up to 8%. Without four-phonon scattering, whose calculated rates are unsure once they are so high, the mean width would be 8.6%. The fitted force constants give no imaginary phonon.", "Much of the heat would pass by tunnelling between modes, which this method overestimates in a crystal of weakly bound layers, chains or molecules. The solution itself came to 0.29 W/(m K), as a mean over directions. That and the figures below may be far off, and count as no values. In our tests, crystals that were too anharmonic mostly came out at 0.4 to 0.9 times their measured conductivities, but CuI at 4 times. The force constants were fitted to the forces in 108 randomly displaced supercells, with Born charges found by perturbation theory with r²SCAN.", "By direction, the solution came to 0.38 W/(m K) in the plane of a and b, and 0.12 along c. The lowest isn't settled, since much of it is tunnelling between modes, which this method overestimates across weakly bound layers or chains.", "The heat capacity is 1.02 MJ/(m³ K). In displacements as large as classical thermal motion's, the cubic forces are 29% of the harmonic ones. The strongest bonds set that figure, which says little of a loosely held atom. Over all the modes, most of which carry little heat, the phonons' widths are on average 14.6% of their frequencies, and would be 8.6% without four-phonon scattering. Four-phonon collisions make 53% of the scattering of those that carry the heat.", "Half of the heat is carried by phonons below 25 cm⁻¹, and nine tenths below 44, in a spectrum that reaches 136 and whose widest gap runs from 56 to 99. Half is carried by free paths of over 1.9 nm, in modes that hold 9.1% of the heat capacity. Half is carried by phonons that are faster than 0.86 km/s, and half by those that live longer than 2.2 ps. These medians follow whichever modes still carry the heat, so more scattering can raise them.", "By frequency, in steps of 20 cm⁻¹ from zero, the shares of the heat are 36, 51, 7, 0, 0 and 4%, with 2% above 120. By branch, counted from the lowest at each wavevector, the first 6 carry 18, 17, 11, 8, 11 and 7%, and the other 12 together 30%.", "These are the 8 modes with the largest shares of the heat on this mesh of 2,023 wavevectors, each with its number of equivalent wavevectors, its frequency, speed and lifetime, and their joint share: branch 2 at q = (1/17, 0, 0), ×4, 5 cm⁻¹, 1.1 km/s, 35 ps, 1.6%; branch 2 at q = (1/17, 0, 1/7), ×8, 6 cm⁻¹, 0.97 km/s, 24 ps, 1.2%; branch 1 at q = (3/17, 1/17, 1/7), ×16, 12 cm⁻¹, 1.5 km/s, 5.5 ps, 0.9%; branch 1 at q = (2/17, 1/17, 1/7), ×16, 10 cm⁻¹, 1.1 km/s, 8.9 ps, 0.9%; branch 2 at q = (2/17, 1/17, 1/7), ×16, 12 cm⁻¹, 1.2 km/s, 6.8 ps, 0.8%; branch 1 at q = (1/17, 1/17, 1/7), ×8, 6 cm⁻¹, 0.96 km/s, 16 ps, 0.8%; branch 1 at q = (3/17, 1/17, 2/7), ×16, 12 cm⁻¹, 1.4 km/s, 4.9 ps, 0.7%; branch 1 at q = (2/17, 1/17, 0), ×8, 11 cm⁻¹, 1.7 km/s, 6.0 ps, 0.7%. The modes nearest Γ also stand for the longer waves that the mesh misses, so their shares, and those of the lowest frequencies, depend on the mesh. The four-phonon rates are sampled at random, so the lifetime and share of a mode that is scattered mostly that way can be far off.", "It would be 122% higher without four-phonon scattering, the same with one isotope of each element, and 4% lower by relaxation times, which treat every collision as resisting the flow. The rise without four-phonon scattering is more than those collisions' share suggests, partly since it rests on modes with little other scattering, which are sampled coarsely. Tunnelling between modes gives 32% of it, or 0.09 W/(m K), which is left out of the shares of the heat above. Our own correction for the longest sound waves, which phono3py's mesh samples poorly, gives 2% of the conductivity. In grains of 100 nm, whose walls scatter every phonon, it is 0.28 W/(m K), or 97% as much. That includes 0.09 W/(m K) of tunnelling, which was calculated again with the walls' scattering added to the modes' widths. Of the heat in those grains, tunnelling aside, half is carried below 25 cm⁻¹ and nine tenths below 45, and the lowest three branches carry 44%. Tunnelling isn't calculated again for the mean values without four-phonon scattering and with one isotope of each element, but is held at 0.09 W/(m K).", "By the fitted force constants, the lowest optical mode at Γ is 12 cm⁻¹, moving the atoms mostly perpendicular to c, with 71% of its kinetic energy on I and 29% on Hg; and the lowest mode of the waves that double the cell, at Z, is 5 cm⁻¹, moving the atoms mostly perpendicular to c, with 72% of its kinetic energy on Hg and 28% on I. Under 40 cm⁻¹ the fit can be off by tens of cm⁻¹, and can hide a weak instability. A mode can be low because its atoms are heavy, so these shares needn't show which atom is held most loosely.", "At 300 K its phonons are strongly damped. Heat then also shifts their frequencies, which is left out, and can change the value by a third or more.", "A separate calculation of its harmonic spectrum, by frozen waves, found no imaginary mode at its own wavevectors."]}, "run_times": {"this_property": ["Drawing of randomly displaced supercells: 1 s on 4 vCPUs (AMD EPYC).", "r²SCAN+rVV10 single point, 94 runs: from 8 s (24 atoms, 2×2×2 k-mesh) to 21 s (30 atoms, 18 k-points) on 16 vCPUs (AMD EPYC), summing to 18 min.", "r²SCAN+rVV10 single point, 18 runs (18 atoms, 12 k-points): 20 to 26 s each on 4 vCPUs (AMD EPYC), summing to 7.2 min.", "r²SCAN DFPT permittivity and Born charges with their ground state (6 atoms, 100 k-points, further k-points of its own for the field's response): 26 s on 16 vCPUs (AMD EPYC).", "phono3py and FourPhonon, phonon Boltzmann transport with three-phonon scattering and randomly sampled four-phonon processes, after a fit of force constants to given forces (6 atoms, 2,023 three-phonon q-points): 3.7 min on 16 vCPUs (AMD EPYC).", "Together these used 6.3 vCPU-hours."]}}